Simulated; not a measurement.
{"formula": "Nb5WMo6", "space_group": "Immm", "property": "optical response and colour of a metal", "method": {"name": "r²SCAN", "program": "dft", "known_error": "In our tests on 21 metals, its reflectance near 633 nm missed the measured one by 4 percentage points in the median, but by 19 to 28 in copper, TiN and AuAl₂, and in an earlier test by 38 in VN."}, "notes": ["The spectrum is that of independent particles, without local fields or spin–orbit coupling. The free electrons' damping isn't calculated, but taken as 0.1 eV. The transitions between bands are smeared by 0.1 eV, and their lifetimes, which would smooth peaks and dips, are left out.", "A reflectance is a flat surface's at normal incidence, and the colour is that of its mirror reflection in daylight. They and ε are means over polarisations. The film is free-standing and has that mean ε, and the sunlight is AM1.5G. The sphere is far smaller than the wavelength, and a value for a range is a mean over photon energy. The dip is the lowest clear local minimum from 390 to 750 nm, and its place is only rough.", "The lowest plasmon is taken as the first energy at which ε₁ rises through zero with an ε₂ under 2, or under 5 if that zero is sharp. The strongest peak of energy loss can lie far higher. Over 8 eV ε₁ often grazes zero, so the plasmon can be many eV wide, and another zero could have counted. Its energy hasn't been tested against measurement."], "structure": {"cell": {"a": 4.539, "b": 6.412, "c": 13.617}, "sites": [["Nb", "2a", 0, 0, 0], ["Nb", "4i", 0, 0, 0.3343], ["Nb", "4j", 0.5, 0, 0.1668], ["W", "2d", 0.5, 0, 0.5], ["Mo", "4h", 0, 0.2471, 0.5], ["Mo", "8l", 0, 0.2515, 0.1653]], "relaxed_in": "r²SCAN", "starting_structure": "a calculated one from the Alexandria database"}, "values": {"unscreened_plasma_energy_of_free_electrons_eV": 7.75, "least_unscreened_plasma_energy_over_polarisations_eV": 7.48, "polarisation_of_plasmon_and_onset": "none, as they are those of the mean ε", "lowest_plasmon_eV": 11.01, "interband_onset_eV": null, "reflectance_percent": {"450 nm": 58, "550 nm": 53, "633 nm": 57, "650 nm": 59}, "permittivity_at_633_nm": {"ε1": -3.2, "ε2": 20}, "dip_in_reflectance": {"wavelength_nm": 550, "reflectance_percent": 53}, "interband_ε2": {"0.5 eV": 40, "0.75 eV": 34, "1 eV": 30, "1.25 eV": 31, "1.5 eV": 32, "2 eV": 20, "3 eV": 21, "5 eV": 21}, "plasmonic_quality_−ε1/ε2_at_633_nm": 0.16, "colour_CIELAB": {"L*": 79, "a*": 3, "b*": -3, "C*": 4}, "sunlight_absorbed_by_an_opaque_piece_percent": 33, "daylight_through_a_10_nm_film_percent": 20, "width_of_hyperbolic_range_eV": 0.0, "absorption_of_a_small_sphere_in_water_um2_per_um3": {"400 to 700 nm": 11, "700 to 1350 nm": 3.8}, "mean_interband_ε2_from_800_to_2500_nm": 32}, "ground_state": {"method": "r²SCAN", "program": "dft", "energy_above_hull_meV_per_atom": 3, "magnetic_order": "none"}, "notes_on_the_results": {"notes": ["The free electrons' plasma energy is 7.75 eV (7.5 along a, 8.1 along b and 7.7 along c). The mean ε₁ first rises through zero at 2.10 eV, but with an ε₂ of 21 that is too damped to count as a plasmon. The lowest zero that is sharp, or has little loss, is the plasmon at 11.01 eV.", "Up to 8 eV, the mean ε₂ of the transitions between bands has local peaks of 26 at 2.6 eV and 25 at 4.2 eV. It is already over 1 at 0.3 eV, the lowest energy that is looked at, so no onset is given. A clear window, in which it stays under 1 just above the plasmon, is looked for only where the plasmon lies under 5 eV.", "The absorption of a small sphere of it in water has no strong, clear peak between 0.5 and 5 eV, but rises to 24 μm² per μm³ by 5 eV. The sphere's plasmon needs ε₁ near −3.5 and a small ε₂."]}, "run_times": {"this_property": ["r²SCAN single point with independent-particle optics (12 atoms, 320 k-points, 160-point k-mesh for the optics, 204 bands, k·p interpolation between the k-points): 3.6 min on 4 vCPUs (AMD EPYC)."]}}